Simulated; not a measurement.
{"property": "capture of carriers at a defect's level", "host": "Hf₀.₅Zr₀.₅O₂ in hafnia's polar orthorhombic form, with Hf and Zr in alternate (001) planes", "formula": "HfZrO4", "space_group": "Pc", "defect": "Al on a site of Zr next to Al on a site of Zr", "symbol": "Al_Zr–Al_Zr", "level": "(-1/-2)", "method": "Every value is calculated by DFT, and not measured, in our plane-wave PAW DFT code. Each is under its method's name: the screened hybrid HSE06; DD-r²SCAN, which is r²SCAN with a share of 1/ε∞ = 0.205 of unscreened exact exchange; the middle-range hybrid HISS; or plain r²SCAN, whose gap is too narrow. The cell has 144 sites, on r²SCAN's lattice, with one mean-value k-point and smooth cutoffs centred on 510 eV (HSE06 and HISS) and 540 eV (DD-r²SCAN and r²SCAN). Each charge's start came from a search of many sites, shapes and spins in r²SCAN and HSE06, on an earlier build. HSE06 relaxed those starts. To find two states that a downhill path joins, one charge's structure is then given the other charge and relaxed. Each method relaxed both states at those spins, and followed each along the line through the minima, with closed shells kept unpolarised. Lower electronic states were searched for at both minima's structures, and not at the other points. The points take a looser SCF tolerance than the default, which moved a test's energy by under 0.2 meV. Where the carrier leaves its orbital on the defect, the difference of the two curves is extended as a straight line. Levels have Kumagai and Oba's correction (Phys. Rev. B 89, 195205), and count from that method's own band edges. The ions beyond the cell are added, as a second vibration that a point charge displaces, to the relaxation energies, Huang–Rhys factors, light, barriers and cross-sections. Cross-sections follow Alkauskas, Yan and Van de Walle (Phys. Rev. B 90, 075202), on each method's anharmonic curves. All take HSE06's electron–phonon coupling with the bands within 26 meV of the edge, uncorrected for the cell's charge, and a point charge's Sommerfeld factor at HSE06's harmonic mean mass. That analysis is by our own code. There is no spin–orbit coupling, dispersion term, vibrational entropy or narrowing of the gap by vibrations.", "lab_check": {"result": "This kind missed most of the marks that were set before it was compared with measurements. Only its levels passed. The figures are HSE06's, mostly for Si, Ge and GaN, and no gate oxide or silicon nitride was checked.", "levels": "Passed in HSE06 and DD-r²SCAN, and missed in the other two. 55 of 57 were found, and missed by 0.13 eV on average (10% of the gap), and by up to 0.67. DD-r²SCAN's missed by 0.13, HISS's by 0.18 and r²SCAN's by 0.28. Differences within a host missed by 0.14 eV, which is 90% of their mean size, though those over 0.2 eV had the right sign in 93% of pairs. The only three in oxides (Ga₂O₃ and ZnO) were all about 0.4 eV too shallow (34 to 71% of their depth). HSE06's gaps of GaN and AlN are 8% too narrow, and the other hybrids' 5 to 16% too wide. Oxides' gaps may be further off.", "relaxation_energies": "Missed. 20 were too large by 0.17 eV on average (53% of the measured mean), as an offset and not a factor, and the other hybrids' were larger still. In GaN about 0.07 eV of that comes from how the measured ones are defined. Changes within a host were good to 28%, and those over 0.1 eV had the right sign in 96% of pairs. Ten phonon energies were 37% too low, largely as they leave out the ions beyond the cell.", "light": "Missed. All 16 energies were too low, by 0.45 eV on average (17%; DD-r²SCAN's missed by 12% and HISS's by 11%) and by up to 1.3 in ZnO, though changes over 0.2 eV within a host all had the right sign. Ten widths in GaN were within 11% on average, but their order was unreliable.", "cross_sections": "Missed badly. 30 of 44 got a value. The 16 that release under three times their relaxation energy were off by a median factor of 10, and by up to 10⁵. The other 14 were off by a median factor of about 6,000, and by up to 10¹⁰ or more, nearly all too low, as were all 7 at attractive centres.", "barriers": "Missed. The cross-sections' own had a value for only 11, which missed by 0.02 eV on average, or as much as their size. Of the 16 classical barriers on the curves, 8 were under 0.1 eV, and the rest were 0.12 to 2.3 eV. So a high barrier or a small cross-section here doesn't show that the real capture is slow."}, "known_error": "A random sample, of 69 levels of 25 defects, was repeated in HSE06 in a cell about twice as large, at one k-point. In gaps over 2 eV the levels moved by 0.3% of the gap on average, the relaxation energies by 1.5% of their mean and the barriers by 5% of theirs. In narrower gaps those were 1.3%, 7% and 27%, the last mostly in a few cases. Cross-sections typically moved under twofold, but at worst by over 10⁵ (in Ge). By the later, fuller set of those repeats, about one in nine distances between the minima, and one in seven Huang–Rhys factors, moved by 10% or more. Searching 26 crossings in all coordinates changed their barriers by about 20% of their mean, and lowered 5 by over 0.1 eV. In a small cell, VASP's HSE06 repeated 172 sums of the two relaxation energies to 0.3% of their mean in the wider gaps, and to 0.5% in the narrower. In one more it ended in another electronic state, and was 55% higher. A barrier that rests on an extended curve is rough. Searching 61 defects again, with three times the random moves, found a lower state at 7 of their 183 stable charges (4%).", "definitions": "Q is the mass-weighted distance along the straight line from the higher charge's minimum (x = 0) to the lower's (x = 1). A charge's relaxation energy is its energy at the other's structure above its own minimum. Its phonon energy is from the cell's curvature along Q about that minimum, and its Huang–Rhys factor counts the phonons in its relaxation. A barrier on the curves is the least classical energy at which the two states meet, with the carrier at its band's edge. Tunnelling or a crossing off the line can make a real activation energy far lower, and a repulsive centre's field adds to it. Marcus's is (released − λ)²/4λ, for the mean relaxation energy λ, where the two are within twofold. A capture is inverted if it releases more than the final charge's relaxation energy. Light's energies are vertical ones, between the level and that band's edge. They're given where they lie in the gap and both charges keep the carrier on the defect, and don't show that it glows. A width is at half height, for a Gaussian. It takes one vibration along the line for all those in the cell, and so is narrower than they would give wherever soft and stiff ones both take part. A cross-section is for direct capture by many phonons alone, into one final structure, and is the coefficient over √(3kT/m), with the density-of-states mass. It leaves out capture through excited or hydrogen-like states, other vibrations, Auger capture and light, so a real one can be far larger. The carrier is taken to be in its band, though many oxides trap holes by themselves. A host's atom between the sites, with an empty site beside it, has sometimes just swung aside by about 1 Å, with its bonds whole. A small v is a vacancy.", "notes_with_values_in_HSE06_unless_they_name_another_method": ["In this host HSE06 traps a hole with no defect, about 0.35 eV from its band's edge. So a defect binds one only by as much as its level is deeper than that.", "Some of these results are doubtful; see the notes after them."], "band_gap_eV": {"HSE06": 5.62, "DD-r²SCAN": 6.33, "HISS": 6.49, "r²SCAN": 4.47}, "level_above_valence_band_eV": {"HSE06": 1.07, "DD-r²SCAN": 1.45, "HISS": 1.56, "r²SCAN": 0.46}, "distance_between_the_minima_u½Å": {"HSE06": 3.42, "DD-r²SCAN": 3.43, "HISS": 3.2, "r²SCAN": 3.01}, "longest_move_of_an_atom_Å": {"HSE06": 0.27, "DD-r²SCAN": 0.24, "HISS": 0.15, "r²SCAN": 0.23}, "part_of_each_relaxation_energy_from_ions_beyond_the_cell_eV": 0.29, "states": [{"charge": -1, "net_spin_μB": 1, "structure_in_HSE06": "One Al lies on a 7-fold site of Zr, with 6 O at 1.85 to 2.25 Å. One Al lies on a 7-fold site of Zr, with 6 O at 1.90 to 2.16 Å. Those two atoms are 3.80 Å apart.", "relaxation_is_a_rough_one_from_an_extended_curve_in": "HSE06 and r²SCAN", "relaxation_energy_eV": {"HSE06": 1.16, "DD-r²SCAN": 1.18, "HISS": 1.38, "r²SCAN": 0.9}, "phonon_energy_meV": {"HSE06": 28, "DD-r²SCAN": 28, "HISS": 30, "r²SCAN": 25}, "Huang_Rhys_factor": {"HSE06": 35.0, "DD-r²SCAN": 35.0, "HISS": 40.0, "r²SCAN": 28.0}}, {"charge": -2, "net_spin_μB": 0, "structure_in_HSE06": "One Al lies on a 7-fold site of Zr, with 6 O at 1.85 to 2.19 Å. One Al lies on a 7-fold site of Zr, with 6 O at 1.90 to 2.16 Å. Those two atoms are 3.69 Å apart.", "relaxation_energy_eV": {"HSE06": 1.73, "DD-r²SCAN": 1.73, "HISS": 1.59, "r²SCAN": 1.38}, "phonon_energy_meV": {"HSE06": 33, "DD-r²SCAN": 33, "HISS": 34, "r²SCAN": 32}, "Huang_Rhys_factor": {"HSE06": 48.0, "DD-r²SCAN": 47.0, "HISS": 41.0, "r²SCAN": 37.0}}], "electron_capture": {"reaction": "Al_Zr–Al_Zr(-1) + e⁻ → Al_Zr–Al_Zr(-2)", "centre": "repulsive", "energy_released_eV": {"HSE06": 4.55, "DD-r²SCAN": 4.88, "HISS": 4.93, "r²SCAN": 4.01}, "barrier_rests_on_an_extended_curve_in": "r²SCAN", "Marcus's_barrier_eV": {"HSE06": 1.66, "DD-r²SCAN": 2.02, "HISS": 2.0, "r²SCAN": 1.81}, "emitted_light_eV": {"HSE06": 2.82, "DD-r²SCAN": 3.15, "HISS": 3.35, "r²SCAN": 2.63}, "its_width_at_0_K_eV": {"HSE06": 0.66, "DD-r²SCAN": 0.64, "HISS": 0.6, "r²SCAN": 0.61}, "absorbed_light_that_frees_the_carrier_eV": {"DD-r²SCAN": 6.06, "HISS": 6.32}, "direct_multiphonon_cross_section_at_300_K_cm²": {"HSE06": "under 1e-24", "DD-r²SCAN": "under 1e-24", "HISS": "under 1e-24", "r²SCAN": "under 1e-24"}, "in_HSE06": {"coupling_eV_per_u½Å": 0.0089, "coupling_taken_at": "Al_Zr–Al_Zr(-1)", "Sommerfeld_factor_at_300_K": 0.015}}, "hole_capture": {"reaction": "Al_Zr–Al_Zr(-2) + h⁺ → Al_Zr–Al_Zr(-1)", "centre": "attractive", "energy_released_eV": {"HSE06": 1.07, "DD-r²SCAN": 1.45, "HISS": 1.56, "r²SCAN": 0.46}, "barrier_rests_on_an_extended_curve_in": "HSE06, DD-r²SCAN, HISS and r²SCAN", "barrier_on_the_curves_eV": {"HSE06": 0.0, "DD-r²SCAN": 0.03, "HISS": 0.01, "r²SCAN": 0.06}, "Marcus's_barrier_eV": {"HSE06": 0.02, "DD-r²SCAN": 0.0, "HISS": 0.0, "r²SCAN": 0.1}, "emitted_light_eV": {"DD-r²SCAN": 0.28, "HISS": 0.18}, "absorbed_light_that_frees_the_carrier_eV": {"HSE06": 2.8, "DD-r²SCAN": 3.18, "HISS": 3.15, "r²SCAN": 1.84}, "doubts_on_the_cross_section": "A value over 1.7e-14 cm² passes what s-wave scattering allows at 300 K, so it only shows that the capture is very fast.", "direct_multiphonon_cross_section_at_300_K_cm²": {"HSE06": 4.6e-13, "DD-r²SCAN": 2.7e-13, "HISS": 3.5e-13, "r²SCAN": 4.4e-14}, "its_range_among_the_hybrids_in_decades": 0.2, "in_HSE06": {"coupling_eV_per_u½Å": 0.026, "coupling_taken_at": "Al_Zr–Al_Zr(-1)", "Sommerfeld_factor_at_300_K": 18.0, "coefficient_at_300_K_cm³_per_s": 3.4e-06, "cross_section_cm²": {"150 K": 1.1e-12, "450 K": 2.7e-13}, "its_activation_energy_near_300_K_eV": -0.03}}, "agreement_between_methods": {"the_level_lies": {"in the gap's lower half": "HSE06, DD-r²SCAN, HISS and r²SCAN"}, "the_lower_barrier_on_the_curves_is": {"the hole's": "HSE06, DD-r²SCAN, HISS and r²SCAN"}, "the_electron's_capture_is": {"inverted": "HSE06, DD-r²SCAN, HISS and r²SCAN"}, "the_hole's_capture_is": {"not inverted": "HSE06 and r²SCAN", "inverted": "DD-r²SCAN and HISS"}, "range_of_λ_among_the_hybrids_as_percent_of_its_mean": 3}, "atoms_in_HSE06": {"orbital_that_takes_the_carrier": "By Löwdin's projections at x = 0.5 and one k-point, which can make like atoms differ, it has 50% on O1 (mostly p) and 24% on O12 (mostly p), and 3% on the half of the atoms that is furthest from the defect.", "bonds_and_near_distances_that_change_most_Å_from_-1_to_-2": ["O1–O12 2.16 → 2.54", "O1–Hf1 2.417 → 2.121", "O4–Zr1 2.784 → 2.514", "O14–Hf2 2.104 → 2.213", "O13–Zr3 3.103 → 3.009", "Hf2–O1 2.094 → 2.008", "Zr2–O12 2.052 → 1.981"], "columns": "atom | place at x = 0, in Å from the defect's middle | move to x = 1, in Å | moments at x = 0 and 1, in μB | Bader charges likewise", "nearest_atoms": ["Al1 | 1.34 -1.34 0.02 | -0.08 0.08 -0.09 | 0.01 0.00 | 2.59 2.59", "Al2 | -1.34 1.34 -0.02 | -0.02 -0.02 0.01 | 0.00 0.00 | 2.59 2.58", "O1 | 1.09 -0.22 -1.43 | -0.25 0.01 -0.10 | 0.58 0.00 | -1.05 -1.45", "O2 | 0.86 -2.13 1.63 | 0.00 0.01 -0.03 | 0.00 0.00 | -1.49 -1.48", "O3 | 2.28 -2.76 -0.82 | -0.01 0.05 -0.04 | 0.00 0.00 | -1.48 -1.47", "O4 | -1.81 0.15 -1.42 | -0.18 -0.09 0.06 | 0.01 0.00 | -1.48 -1.49", "O5 | -1.77 2.23 1.61 | 0.00 0.00 0.00 | 0.00 0.00 | -1.48 -1.48", "O6 | -0.34 2.72 -0.88 | -0.02 -0.02 0.01 | 0.00 0.00 | -1.49 -1.49", "O7 | 2.71 -0.25 0.95 | -0.02 0.03 -0.04 | 0.00 0.00 | -1.47 -1.47", "O8 | -0.29 -2.15 -0.83 | -0.03 -0.05 0.00 | 0.01 0.00 | -1.42 -1.43", "O9 | -2.95 2.23 -0.83 | -0.01 0.00 -0.01 | 0.00 0.00 | -1.43 -1.43", "O10 | 0.06 0.27 0.93 | -0.02 0.00 -0.01 | 0.01 0.00 | -1.49 -1.51", "O11 | -2.50 -0.10 1.07 | 0.00 0.00 0.04 | 0.00 0.00 | -1.43 -1.42", "O12 | 3.24 0.02 -1.60 | 0.13 0.09 -0.04 | 0.29 0.00 | -1.16 -1.32", "Hf1 | -0.78 -1.17 -2.62 | 0.02 0.06 0.05 | 0.01 0.00 | 2.77 2.78", "Zr1 | -3.84 -1.20 -0.08 | 0.03 0.04 -0.04 | 0.00 0.00 | 2.72 2.72", "O13 | 0.87 -2.22 -3.51 | -0.03 -0.03 -0.04 | 0.00 0.00 | -1.37 -1.38", "Zr2 | 4.09 1.22 -0.17 | 0.03 -0.01 -0.01 | 0.01 0.00 | 2.74 2.73", "Hf2 | 1.85 1.23 -2.73 | -0.03 -0.10 0.08 | 0.00 0.00 | 2.77 2.77", "O14 | 3.52 2.26 -3.51 | -0.01 0.01 -0.02 | 0.00 0.00 | -1.38 -1.38", "Zr3 | -1.17 -3.81 -5.22 | 0.01 0.03 0.03 | 0.00 0.00 | 2.74 2.73"]}, "curves_in_HSE06": {"columns": "x | Q in u½Å | the cell's energy in eV above its own minimum, of Al_Zr–Al_Zr(-1) | of Al_Zr–Al_Zr(-2). Brackets mark a point that the curve leaves out, as one charge's electrons are changing their state there or before it, and a dash one that wasn't obtained.", "points": ["-1.34 | -4.57 | 2.623 | (7.880)", "-1.02 | -3.49 | 1.427 | 6.049", "-0.70 | -2.39 | 0.626 | 4.257", "-0.38 | -1.28 | 0.167 | 2.750", "0.00 | 0.00 | 0.000 | 1.442", "0.25 | 0.85 | 0.065 | 0.811", "0.50 | 1.71 | 0.241 | 0.362", "0.75 | 2.56 | 0.501 | 0.092", "1.00 | 3.42 | (0.788) | 0.000", "1.31 | 4.48 | (1.010) | 0.148", "1.62 | 5.54 | – | 0.618", "1.92 | 6.55 | – | 1.427", "2.21 | 7.55 | – | 2.638"]}, "host_crystal": {"primitive_cell_Å": ["0.0000 5.0511 0.0000", "-0.0077 0.0000 5.0781", "5.2654 0.0000 -0.0080"], "supercell_matrix": [[-2, 1, -1], [1, -2, -1], [-1, -2, 1]], "nearest_image_Å": 12.5, "means_over_directions_in_r²SCAN": {"optical_permittivity": 4.88, "static_permittivity": 23.6, "mean_longitudinal_optical_phonon_meV": 83}, "masses_of_one_band_and_valley_in_HSE06": {"electron": {"density_of_states": 1.8, "harmonic_mean": 1.8}, "hole": {"density_of_states": 2.5, "harmonic_mean": 1.7}}}, "notes_on_the_results": {"notes_with_values_in_HSE06_unless_they_name_another_method": ["This Al_Zr–Al_Zr(-1) lies 0.27 eV above the lowest that was found at that charge, and so is metastable. The level between the two charges' lowest states is at 1.34 eV from the valence band's edge.", "Al_Zr–Al_Zr(-1) is never the lowest charge (a negative U), by at least 0.32 eV: 0 and -2 are equal at 1.65 eV from the valence band's edge."]}, "run_times": ["HSE06 relaxation and search for lower electronic states in our DFT code, 4 runs (144 atoms): 30 to 59 s each on one H100.", "HSE06 in our DFT code: both charges' relaxations, the points of both curves, and the searches for lower electronic states (144 atoms): 237 s on one H100.", "HSE06 relaxation of the perfect supercell, and band edges in the primitive cell, in our DFT code (144 atoms): 24 s on one H200.", "HSE06 electron–phonon couplings with the band edges in our DFT code (144 atoms): 143 s on one H100.", "DD-r²SCAN in our DFT code: both charges' relaxations, the points of both curves, and the searches for lower electronic states (144 atoms): 280 s on one H100.", "DD-r²SCAN relaxation of the perfect supercell, and band edges in the primitive cell, in our DFT code (144 atoms): 24 s on one H200.", "HISS in our DFT code: both charges' relaxations, the points of both curves, and the searches for lower electronic states (144 atoms): 307 s on one H100.", "HISS relaxation of the perfect supercell, and band edges in the primitive cell, in our DFT code (144 atoms): 34 s on one H200.", "r²SCAN in our DFT code: both charges' relaxations, the points of both curves, and the searches for lower electronic states (144 atoms): 997 s on 32 vCPUs (Intel Xeon 6975P-C).", "r²SCAN relaxation of the perfect supercell, and band edges in the primitive cell, in our DFT code (144 atoms): 17 s on 32 vCPUs (AMD EPYC)."]}